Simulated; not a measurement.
{"formula": "Cs2LaPuO6", "space_group": "Fm-3m", "property": "relaxed structure and formation energy", "method": {"name": "r²SCAN", "program": "dft", "known_error": "On compounds of Pa to Cm in our tests, with or without rVV10, it missed over 50 measured formation enthalpies by 0.07 to 0.08 eV per atom and 147 volumes by 2.2% on average."}, "notes": ["A learned potential took the relaxation's first steps, and DFT finished it. No distortion of lower symmetry was looked for, except any that an order of spins or orbitals brings, so the crystal may be unstable against one.", "The values with spin–orbit coupling rest on a further run, with no atom moved and the spins started along c. All the others leave it out. With Pa to Cm we haven't tested the coupling's effect on the formation energy against measurement, and it can differ much between functionals and between programs.", "The hull is built from a list of measured and predicted phases of these elements, in the same method. Most of those were relaxed by a learned potential and then loosely by DFT, which in a few left the potential's cell as it was.", "In our tests the cohesive energies of Th to Cm missed by up to 1 eV per atom.", "The density takes Pu's mass number as 244.", "The formation energy is relative to bcc Cs, double hcp La, distorted δ-Pu (not its usual form, antiferromagnetic in r²SCAN, unlike the real metal) and O₂ molecules.", "Our list of phases has no other structure of this formula, so none was compared.", "A partly filled 5f shell has several states in r²SCAN, and a calculation can end in one that is up to 0.1 eV per atom above the lowest, with another gap and another ranking of the magnetic orders.", "The moments on plutonium are the spins alone, without the orbital moment, which opposes the spin and is usually as large or larger. The real moments on plutonium, and their order, may be quite different, or they may vanish.", "Plutonium has no stable isotope, so this crystal is radioactive.", "Its gap is called direct or indirect in the zone of the magnetic cell, which is twice as large as the crystal's primitive cell and folds its bands. r²SCAN puts the filled 5f levels of plutonium too high and the empty ones too low, so the real gap may be much wider than r²SCAN's, as it was by 1.5 to 2 eV in our tests of three dioxides.", "With spin–orbit coupling a gap in r²SCAN is usually too narrow, so it needn't be nearer the real one than the gap without.", "r²SCAN can choose the wrong magnetic order, or give one to a crystal that really has none."], "structure": {"cell": {"a": 8.936}, "sites": [["Cs", "8c", 0.25, 0.25, 0.25], ["La", "4a", 0, 0, 0], ["Pu", "4b", 0.5, 0.5, 0.5], ["O", "24e", 0.2739, 0, 0]], "relaxed_in": "r²SCAN", "before_relaxation": {"source": "a calculated one from the Alexandria database", "space_group": "Fm-3m", "cell": {"a": 9.003}, "sites": [["Cs", "8c", 0.25, 0.25, 0.25], ["La", "4a", 0, 0, 0], ["Pu", "4b", 0.5, 0.5, 0.5], ["O", "24e", 0.2733, 0, 0]]}}, "values": {"formation_energy_eV_per_atom": -2.662, "energy_above_hull_meV_per_atom": 0, "cohesive_energy_eV_per_atom": 5.22, "band_gap_eV": 1.96, "gap_is_direct": true, "least_direct_gap_eV": 1.96, "density_g_per_cm3": 6.93, "volume_Å3_per_atom": 17.84, "magnetic_order": "antiferromagnetic", "kind_of_order_is_decided_in_this_method": true, "net_moment_μB_per_formula_unit": 0.0, "formation_energy_with_spin_orbit_eV_per_atom": -2.726, "band_gap_with_spin_orbit_eV": 1.37, "dimensions_of_bonding": 3, "is_polar": false, "nearest_neighbours_Å": {"Pu–O": 2.02, "La–O": 2.45, "Cs–O": 3.17}, "neighbours": {"Cs": "12 O at 3.17 Å [CsO₁₂ cuboctahedron]", "La": "6 O at 2.45 Å [LaO₆ octahedron]", "Pu": "6 O at 2.02 Å [PuO₆ octahedron]", "O": "1 Pu at 2.02 Å, 1 La at 2.45 Å and 4 Cs at 3.17 Å"}, "shortest_distances_of_other_pairs_Å": {"Cs–La": 3.87, "Cs–Pu": 3.87}, "lowest_mixture_of_other_formulas": [{"formula": "Cs2PuO4", "space_group": "I4/mmm", "share_of_atoms": 0.583, "formation_energy_eV_per_atom": -2.454, "structure_is_from": "the Materials Project"}, {"formula": "La6PuO12", "space_group": "R-3", "share_of_atoms": 0.317, "formation_energy_eV_per_atom": -3.582, "structure_is_by_analogy": true}, {"formula": "CsO2", "space_group": "C2/c", "share_of_atoms": 0.1, "formation_energy_eV_per_atom": -0.957, "structure_is_from": "our own calculations"}], "energy_above_that_mixture_meV_per_atom": 0}, "notes_on_the_results": {"notes": ["Through its 6 O, La shares corners with 6 Pu. Through its 6 O, Pu shares corners with 6 La. That count leaves out Cs."]}, "run_times": {"relaxation_and_ground_state": ["The learned potential PET-OMat, first guess at the structure, which DFT may not use (10 atoms): 9 s on 4 vCPUs (AMD EPYC).", "r²SCAN single point, 7 runs: from 4 s (10 atoms, 4×4×4 k-mesh, light settings) to 40 s (10 atoms, 6×6×6 k-mesh, spin-polarised) on 4 vCPUs (Intel Xeon), summing to 2.8 min.", "r²SCAN single point, 3 runs (20 atoms, spin-polarised): from 10 s (108 k-points) to 18 s (32 k-points, light settings) on 16 vCPUs, summing to 45 s.", "r²SCAN relaxation (10 atoms, 4×4×4 k-mesh, spin-polarised, 4 steps): 32 s on 4 vCPUs (Intel Xeon).", "r²SCAN single point with band energies, 2 runs (20 atoms, 108 k-points, spin-polarised): 20 s (bands at 19 k-points) and 50 s (bands at 39 k-points) on 16 vCPUs.", "r²SCAN single point with band energies (20 atoms, 25 k-points, bands at 8 k-points, spin-polarised): 35 s on 4 vCPUs (Intel Xeon).", "r²SCAN+SOC single point with band energies, 2 runs (20 atoms, 25 k-points): 67 s (bands at 8 k-points) and 3.8 min (with a search for the band edges over many further k-points) on 16 vCPUs (AMD EPYC).", "Together these used 2.1 vCPU-hours."]}}